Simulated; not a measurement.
{"material": "amorphous Hf₆₁Zr₃₂Y₇ oxide", "nominal_atomic_percent": {"Hf": 20.57, "O": 66.27, "Y": 2.36, "Zr": 10.79}, "how_its_cells_were_made": "The learned potential PET-MAD-S 1.6 cooled 6 melts of about 100 atoms (starting temperature 4400 to 4500 K) at 96 to 290 K/ps, with its pressure corrected to DFT's, to 45% of their starting temperature, and then to 300 K in a few ps. VASP, in r²SCAN+rVV10 without spin, then relaxed each glass's atoms and volume at 0 K. Springs kept the hot anions from pairing. So fast a quench leaves more disorder than a real glass has, and the composition may really crystallise or unmix.", "cells": 6, "density": {"method": "The volume that VASP's r²SCAN+rVV10 gave after the learned potential's quench.", "known_error": "It was 4% from the measured density (root mean square) in 45 oxide glasses and dense films.", "g_per_cm3": 7.99}, "thermal_conductivity": {"method": "Calculated by the harmonic theory of Allen and Feldman, in r²SCAN+rVV10 without spin, by our plane-wave PAW DFT code. That relaxed each cell's atoms again at its volume, to 0.003 eV/Å, and found its force constants by perturbation theory, at 500 eV and Γ. They were interpolated to 4×4×4 wavevectors, with the long-ranged forces of the Born charges. A mode's diffusivity sums its couplings to the others by the heat flux, and we gave that sum's delta function a Gaussian's standard deviation of 1.1 meV, which is four spacings of the lower half of the modes. The modes have Bose–Einstein statistics, and the structure is frozen at every temperature. Anharmonicity, the long free paths of sound waves, any electrons' heat and a film's interfaces are left out.", "known_error": "It usually reads low, and it failed its check on films. For about 55 bulk oxide glasses at room temperature, it gave a median 0.8 of the measured value, and 0.65 to 1.1 for eight in ten. About a quarter of those were measured as diffusivities, which we multiplied by our own heat capacities. For 19 oxide and nitride films the median was 0.8 too, but that range was 0.5 to 1.6, and it predicted the changes between one laboratory's films no better than assuming none. In–Zn and In–Ga–Zn oxides read 0.45 to 0.75, and no oxide of Hf or Zr could be checked. Other temperatures are nearly unchecked, and the cold values can be much lower still, as Si₃N₄'s was at 100 K.", "numerical_tests": "In tests on three to fourteen oxide cells each, other k-points, a higher cutoff or HSE06 moved the value at 300 K by under 2%. Twice the atoms moved Al₂O₃'s by 2%, and SiO₂'s by −1 ± 8%. VASP's force constants, with our own sum, agreed within 3% in two cells.", "cautions": ["Some of these results are doubtful; see the notes after them."], "at_300_k_w_per_m_k": 0.888, "its_standard_error_over_the_cells": 0.02, "by_cell_at_300_k_w_per_m_k": {"1": 0.85, "2": 0.891, "3": 0.848, "4": 0.908, "5": 0.859, "6": 0.971}, "thermal_diffusivity_at_300_k_mm2_per_s": 0.347, "by_temperature_w_per_m_k": {"100 K": 0.423, "150 K": 0.597, "200 K": 0.728, "250 K": 0.822, "300 K": 0.888, "400 K": 0.97, "500 K": 1.02, "600 K": 1.04}, "notes_on_the_results": {"cautions": ["In cell 1, some interpolated modes away from Γ are imaginary, and are left out."]}}, "minimum_thermal_conductivity": {"method": "Cahill and Pohl's formula, for comparison, with the speeds of sound from Voigt's averages of VASP's r²SCAN+rVV10 elastic constants. For those a learned potential proposed how the ions follow a strain.", "known_error": "For about 75 oxides and nitrides, the value at 300 K was a median 1.0 times the measured one, and 0.7 to 1.6 for eight in ten. Such cells' Young's moduli average about a fifth under the measured ones, so the speeds are probably a tenth low.", "longitudinal_and_transverse_speeds_km_per_s": [5.29, 2.67], "at_300_k_w_per_m_k": 0.98, "at_high_temperature_w_per_m_k": 1.1}, "thermodynamics": {"method": "Our harmonic sums over the same r²SCAN+rVV10 modes of our DFT code, at constant volume.", "known_error": "They weren't checked against measurements. They leave out anharmonicity, expansion, the glass transition and the configurational entropy.", "heat_capacity_j_per_g_k": {"100 K": 0.131, "150 K": 0.199, "200 K": 0.252, "250 K": 0.292, "300 K": 0.32, "400 K": 0.357, "500 K": 0.377, "600 K": 0.389}, "vibrational_entropy_at_300_k_j_per_k_and_mole_of_atoms": 19.8, "zero_point_energy_mev_per_atom": 67.2}, "vibrations": {"method": "Our sums over the same harmonic r²SCAN+rVV10 modes and Allen–Feldman diffusivities of our DFT code, with the cells pooled. A participation ratio is 1 where all atoms share a mode's energy equally.", "known_error": "They weren't checked against measurements. In four cells of various glasses, VASP's wavenumbers agreed within about 5 cm⁻¹ (root mean square). So small a cell describes the lowest band poorly, and overstates a localised mode's participation ratio.", "columns": ["per cent of the modes", "their mean diffusivity in mm²/s", "per cent of the conductivity at 300 K", "their mean participation ratio at Γ", "per cent of the infrared intensity at Γ, by the Born charges of every cell"], "by_wavenumber_per_cm": {"0 to 50": [1.5, 0.907, 5.0, 0.16, 0.1], "50 to 100": [7.3, 0.483, 13.1, 0.23, 0.8], "100 to 150": [9.9, 0.402, 14.7, 0.26, 1.6], "150 to 200": [8.8, 0.367, 11.6, 0.33, 3.6], "200 to 250": [8.7, 0.307, 9.2, 0.37, 7.9], "250 to 300": [7.8, 0.28, 7.2, 0.37, 11.4], "300 to 350": [7.1, 0.302, 6.7, 0.39, 15.9], "350 to 400": [7.3, 0.322, 6.9, 0.35, 16.5], "400 to 450": [7.2, 0.338, 6.6, 0.36, 12.2], "450 to 500": [7.2, 0.319, 5.8, 0.33, 9.2], "500 to 550": [7.0, 0.301, 4.8, 0.33, 8.4], "550 to 600": [5.8, 0.279, 3.4, 0.3, 5.1], "600 to 650": [3.7, 0.241, 1.7, 0.27, 2.6], "650 to 700": [3.4, 0.26, 1.5, 0.29, 1.3], "700 to 750": [3.6, 0.247, 1.4, 0.24, 1.5], "750 to 800": [2.5, 0.166, 0.6, 0.16, 1.0], "800 to 850": [0.9, 0.064, 0.1, 0.06, 0.7], "850 to 900": [0.2, 0.092, 0.0, 0.02, 0.2]}}, "dielectric_response": {"method": "Perturbation theory in r²SCAN+rVV10 by our DFT code, on a shifted 2×2×2 mesh, with the ions' part from the harmonic modes at Γ. One soft mode can dominate that part in a cell, so these are medians over every cell.", "known_error": "These weren't themselves checked against measurements. In 356 oxide cells both constants were a median 2% above those of a method in VASP, whose static constant erred by about 25% against measured oxides. That one was 1.6 to 1.8 times too high for five of nine films with much La or Zr, and only 0.4 to 0.6 of the four highest measured constants, those of Nb₂O₅, SrTa₂O₆, LaLuO₃ and a bismuth borate.", "electronic_dielectric_constant": 4.47, "static_dielectric_constant": 21.1, "mean_born_charges_e": {"Hf": 5.01, "O": -2.53, "Y": 3.99, "Zr": 5.12}}, "notes_on_the_results": {"remarks": ["1 of the 6 melts showed Bragg peaks at first, and ended amorphous only when cooled again, faster."]}, "run_times": ["r²SCAN+rVV10 relaxation, perturbation theory with a field and Allen–Feldman sums in our DFT code, 6 runs (98 to 101 atoms): 671 to 871 s each on 16 vCPUs (AMD EPYC)."]}